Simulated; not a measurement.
{"formula": "Ni2GaO2(BO3)", "space_group": "Pbam", "property": "relaxed structure and formation energy", "method": {"name": "r²SCAN+U (U = 2.4 eV on Ni)", "program": "dft", "known_error": "On oxides and halides with a U in our tests, it missed measured formation enthalpies by 0.03 eV per atom and volumes by 1% on average. Its competing phases and elements may have used any of our builds. Put on one zero, their energies agreed within 0.13 meV per atom in nine of ten, but about one magnetic run in fifty ended in another state."}, "notes": ["A learned potential took the relaxation's first steps, and DFT finished it. No distortion of lower symmetry was looked for, except any that an order of spins or orbitals brings, so the crystal may be unstable against one.", "The hull is built from a list of measured and predicted phases of these elements, in the same method. Most of those were relaxed by a learned potential and then loosely by DFT, which in a few left the potential's cell as it was.", "The energies of the metals with a U, and of O₂, F₂ and Cl₂, each have a shift that is fitted to measured formation enthalpies.", "A label such as Ni1 counts that element's sites, in the structure's order.", "Our list of phases has no other structure of this formula, so none was compared.", "In our tests on oxides of divalent Mn or Ni, the gap in r²SCAN with a U was mostly too narrow, by up to 1.8 eV.", "r²SCAN+U can choose the wrong magnetic order, or give one to a crystal that really has none."], "structure": {"cell": {"a": 9.255, "b": 12.168, "c": 2.964}, "sites": [["Ni", "2a", 0, 0, 0], ["Ni", "2d", 0, 0.5, 0.5], ["Ni", "4g", 0.0012, 0.2816, 0], ["Ga", "4h", 0.2385, 0.8841, 0.5], ["B", "4h", 0.2288, 0.1389, 0.5], ["O", "4g", 0.11, 0.8567, 0], ["O", "4g", 0.1205, 0.4215, 0], ["O", "4h", 0.1231, 0.6403, 0.5], ["O", "4h", 0.1523, 0.0411, 0.5], ["O", "4h", 0.1543, 0.2376, 0.5]], "relaxed_in": "r²SCAN+U (U = 2.4 eV on Ni)", "before_relaxation": {"source": "a measured one from the Crystallography Open Database", "space_group": "Pbam", "cell": {"a": 9.2, "b": 12.154, "c": 2.986}, "sites": [["Ni", "2a", 0, 0, 0], ["Ni", "2d", 0, 0.5, 0.5], ["Ni", "4g", 0.0007, 0.2812, 0], ["Ga", "4h", 0.2376, 0.8839, 0.5], ["B", "4h", 0.2257, 0.1391, 0.5], ["O", "4g", 0.1075, 0.8566, 0], ["O", "4g", 0.1155, 0.4224, 0], ["O", "4h", 0.1223, 0.6398, 0.5], ["O", "4h", 0.1504, 0.0405, 0.5], ["O", "4h", 0.1509, 0.2377, 0.5]]}}, "values": {"formation_energy_eV_per_atom": -1.942, "energy_above_hull_meV_per_atom": 0, "band_gap_eV": 3.56, "gap_is_direct": false, "least_direct_gap_eV": 3.62, "density_g_per_cm3": 5.53, "volume_Å3_per_atom": 9.27, "magnetic_order": "antiferromagnetic", "kind_of_order_is_decided_in_this_method": true, "net_moment_μB_per_formula_unit": 0.0, "dimensions_of_bonding": 3, "is_polar": false, "nearest_neighbours_Å": {"B–O": 1.37, "Ga–O": 1.93, "Ni–O": 1.97}, "neighbours": {"Ni1, Ni2 and Ni3": "6 O at 1.97 to 2.12 Å [NiO₆ octahedron, angles 81 to 98°]", "Ga": "6 O at 1.93 to 2.07 Å [GaO₆ octahedron, angles 83 to 100°]", "B": "3 O (1 at 1.37 and 2 at 1.38 Å)", "O1": "2 Ga at 1.93 Å and 2 Ni at 1.97 and 2.02 Å", "O2": "2 Ga at 2.03 Å and 3 Ni (1 at 2.03 and 2 at 2.09 Å)", "O3": "1 B at 1.37 Å and 3 Ni (1 at 2.05 and 2 at 2.10 Å)", "O4 and O5": "1 B at 1.38 Å, 1 Ga at 2.04 to 2.07 Å and 2 Ni at 2.11 to 2.12 Å"}, "shortest_distances_of_other_pairs_Å": {"Ni–Ga": 2.8, "Ni–Ni": 2.96, "Ga–Ga": 2.96}, "lowest_mixture_of_other_formulas": [{"formula": "Ni3(BO3)2", "space_group": "Pnnm", "share_of_atoms": 0.611, "formation_energy_eV_per_atom": -1.901, "structure_is_from": "the Materials Project"}, {"formula": "NiGa2O4", "space_group": "P4_122", "share_of_atoms": 0.389, "formation_energy_eV_per_atom": -1.951, "structure_is_from": "OQMD"}], "energy_above_that_mixture_meV_per_atom": -22}, "measured": ["Measured at an unlisted temperature: a = 9.200 Å, b = 12.154 Å and c = 2.986 Å (Bluhm and Müller-Buschbaum, Zeitschrift für anorganische und allgemeine Chemie, 1990; COD 2002517). The relaxed volume is the same. In the measured cell, the relaxed fractional coordinates put every atom within 0.05 Å of its measured place.", "Measured: volume 9.27 Å³/atom (diffraction)."], "notes_on_the_results": {"notes": ["Through its 6 O, Ni1 shares edges with 2 Ni and 4 Ga, and corners with 2 Ni (Ni–O–Ni 118°) and 4 B. Through its 6 O, Ni2 shares edges with 6 Ni and 2 Ga, and corners with 4 Ga and 2 B. Through its 6 O, Ni3 shares edges with 4 Ni and 2 Ga, and corners with 1 Ni (Ni–O–Ni 118°), 2 Ga and 4 B. Through its 6 O, Ga shares edges with 5 Ni and 2 Ga, and corners with 4 Ni and 2 B. Through its 3 O, B shares corners with 7 Ni and 2 Ga.", "The formation energy is relative to Ni's fitted energy, α-Ga, α-rhombohedral B and O₂'s fitted energy.", "The relaxed crystal is itself among the listed phases, one from the Materials Project, and the Materials Project or the COD lists a sample in its space group.", "Occupations of the d shells' natural orbitals, out of 1 for each spin, with U = 2.4 eV on Ni: Ni1, majority 1.00 × 4, 0.99 and minority 1.00 × 3, 0.16, 0.12; Ni2, majority 1.00 × 4, 0.99 and minority 1.00 × 2, 0.99, 0.14 × 2; Ni3, majority 1.00 × 4, 0.99 and minority 1.00 × 3, 0.16, 0.12.", "The band gap is indirect, from the zone-boundary point k = (0.5, 0.5, 0.5) to a point near k = (0.5, 0, 0.17). The least direct gap lies at a point near k = (0.5, 0, 0.17). Here k is in the reciprocal axes of the conventional cell."]}, "run_times": {"relaxation_and_ground_state": ["The learned potential PET-OMat, first guess at the structure, which DFT may not use (36 atoms): 19 s on 4 vCPUs (AMD EPYC).", "r²SCAN+U single point, 11 runs (36 atoms): from 13 s (28 k-points, light settings) to 40 s (28 k-points, spin-polarised, light settings) on 4 vCPUs (AMD EPYC), summing to 5.0 min.", "r²SCAN+U single point, 46 runs (spin-polarised): from 7 s (36 atoms, 28 k-points, light settings) to 29 s (36 atoms, 108 k-points) on 16 vCPUs (AMD EPYC), summing to 10 min.", "r²SCAN+U relaxation (36 atoms, 28 k-points, spin-polarised, 5 steps): 15 s on 16 vCPUs (AMD EPYC).", "r²SCAN+U single point with band energies, 2 runs (36 atoms, 108 k-points, spin-polarised): 28 s (bands at 42 k-points) and 51 s (bands at 87 k-points) on 16 vCPUs (AMD EPYC).", "Together these used 3.6 vCPU-hours."]}}